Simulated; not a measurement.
{"formula": "CaNi2(P2O7)2", "space_group": "P1", "property": "band gap and magnetic moments under pressure", "method": {"name": "r²SCAN+U (U = 2.4 eV on Ni), from cells of slightly less and more volume with the shape and atoms relaxed, at 0 K", "program": "dft", "known_error": "In our tests of r²SCAN on nine mostly stiff crystals without moments, the gap's dE/d ln V was on average 1.0 eV from the measured one and its dE/dP 7 meV per GPa, though a soft crystal's error per GPa can be many times that, and those tests say nothing of a magnet's slopes."}, "notes": ["The remaining notes are on the crystal's structure and ground state.", "In our tests on oxides, the gap in r²SCAN with a U missed measured ones by 0.5 eV on average, and was about as often too wide as too narrow.", "r²SCAN+U can choose the wrong magnetic order, or give one to a crystal that really has none."], "values": {"gap_slope_with_pressure_meV_per_GPa": 25.4, "gap_slope_with_log_volume_eV": -1.64, "least_direct_gap_slope_with_log_volume_eV": -1.64, "log_moment_slope_with_log_volume": 0.01, "hydrostatic_bulk_modulus_GPa": 64.7}, "structure": {"cell": {"a": 6.425, "b": 6.437, "c": 6.544, "alpha": 67.09, "beta": 84.11, "gamma": 88.51}, "sites": [["Ca", "1a", -0.0119, -0.0012, -0.0087], ["Ni", "1a", 0.452, 0.971, 0.6439], ["Ni", "1a", 0.7405, 0.5503, 0.8487], ["P", "1a", 0.2318, 0.5103, 0.9634], ["P", "1a", 0.474, 0.0913, 0.1132], ["P", "1a", 0.7164, 0.4312, 0.3804], ["P", "1a", 0.9575, 0.0028, 0.5176], ["O", "1a", 0.002, 0.8919, 0.3572], ["O", "1a", 0.0542, 0.4479, 0.8618], ["O", "1a", 0.1385, 0.0213, 0.6416], ["O", "1a", 0.1497, 0.6483, 0.097], ["O", "1a", 0.3148, 0.2811, 0.1354], ["O", "1a", 0.3778, 0.0001, 0.9594], ["O", "1a", 0.4234, 0.6307, 0.8067], ["O", "1a", 0.49, 0.93, 0.3478], ["O", "1a", 0.511, 0.3007, 0.4856], ["O", "1a", 0.681, 0.2121, 0.9964], ["O", "1a", 0.7174, 0.6003, 0.1445], ["O", "1a", 0.7603, 0.5254, 0.5518], ["O", "1a", 0.7707, 0.9002, 0.6986], ["O", "1a", 0.8928, 0.2568, 0.372]], "relaxed_in": "r²SCAN+U (U = 2.4 eV on Ni)", "starting_structure": "a calculated one from the Alexandria database"}, "ground_state": {"method": "r²SCAN+U", "program": "dft", "energy_above_hull_meV_per_atom": 109, "band_gap_eV": 0.4, "magnetic_order": "antiferromagnetic"}, "notes_on_the_results": {"notes": ["With 2% less and more volume (steps of 0.02 in ln V), and the shape and atoms relaxed, in the same magnetic order, the pressure changes by +1.38 and −1.21 GPa, which is a bulk modulus of 64.7 GPa. Each 1% of volume changes a by 0.16%, b by 0.61% and c by 0.24%, and the angles too.", "The r²SCAN+U gap changes by +35 meV when squeezed and by −30 meV when stretched, so dE/d ln V is −1.64 eV and dE/dP is 25.4 meV per GPa.", "The least direct gap changes by +35 meV when squeezed and by −31 meV when stretched, so its dE/d ln V is −1.64 eV and its dE/dP is 25.4 meV per GPa.", "The integral of the spin density's size, which is 0.29 μB per atom, changes by −0.01% when squeezed and by +0.02% when stretched, so d ln m/d ln V is 0.01."]}, "run_times": {"this_property": ["r²SCAN+U relaxation in a fixed cell, 11 runs (42 atoms, 90 k-points, spin-polarised): from 2.9 min (4 steps) to 5.1 min (8 steps) on 16 vCPUs (AMD EPYC), summing to 47 min.", "r²SCAN+U single point with band energies, 3 runs (42 atoms, 90 k-points, spin-polarised): from 2.0 min (bands at 45 k-points) to 2.8 min (bands at 80 k-points) on 16 vCPUs (AMD EPYC), summing to 7.3 min.", "Together these used 14 vCPU-hours."]}}